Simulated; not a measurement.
{"formula": "Pd8Au2S", "space_group": "P-1", "property": "electric field gradients and quadrupole couplings", "method": {"name": "r²SCAN", "program": "dft", "known_error": "These runs use's own PAW data, which differ from the ground state's."}, "notes": ["The gradients are for atoms at rest. Vzz is the tensor's principal value of largest size. A coupling is the size of eQVzz/h, for the isotope's tabulated quadrupole moment Q (Stone, IAEA, INDC(NDS)-0833, 2021). A site's number counts its element's sites in the structure's order.", "Spin–orbit coupling is left out, which can move the gradients at and beside Au. In our tests it moved some heavy elements' by next to nothing, and Bi's in Bi₂Se₃ by over half."], "caution": "Some of these results are doubtful; see the notes after them.", "values": {"sites": {"Pd1": {"Vzz_1e21_V_per_m2": null}, "Pd2": {"Vzz_1e21_V_per_m2": null}, "Pd3": {"Vzz_1e21_V_per_m2": null}, "Pd4": {"Vzz_1e21_V_per_m2": null}, "Au": {"Vzz_1e21_V_per_m2": 2.31, "asymmetry": 0.51, "Vzz_axis": "at 20° to its shortest bond (to Pd)", "isotope": "197Au", "quadrupole_coupling_size_MHz": 30.5, "highest_NQR_line_MHz": 15.9}, "S": {"Vzz_1e21_V_per_m2": 0.53, "asymmetry": 0.73, "isotope": "33S", "quadrupole_coupling_size_MHz": 0.895, "highest_NQR_line_MHz": 0.485}}}, "structure": {"cell": {"a": 4.945, "b": 5.523, "c": 7.599, "alpha": 109.53, "beta": 91.05, "gamma": 115.83}, "sites": [["Pd", "2i", 0.0313, 0.431, 0.1679], ["Pd", "2i", 0.17, 0.0094, 0.2771], ["Pd", "2i", 0.2372, 0.7965, 0.5487], ["Pd", "2i", 0.4678, 0.2114, 0.9421], ["Au", "2i", 0.3705, 0.3977, 0.6507], ["S", "1a", 0, 0, 0]], "relaxed_in": "r²SCAN", "starting_structure": "a calculated one from the Alexandria database"}, "ground_state": {"method": "r²SCAN", "program": "dft", "energy_above_hull_meV_per_atom": 17, "magnetic_order": "none"}, "notes_on_the_results": {"notes": ["In 10²¹ V/m², Vzz comes out as +6.51 (asymmetry 0.26) at Pd1, +6.45 (asymmetry 0.17) at Pd2, +1.54 (asymmetry 0.47) at Pd3 and +8.07 (asymmetry 0.23) at Pd4. That isn't given as a value, since it's what is left of large parts that cancel, on which our codes have disagreed.", "By Löwdin's projections in the DFT code, Au's d orbitals hold 9.75 electrons, and dxy + dx²−y² − (dxz + dyz)/2 − dz² is −0.01, with z along the axis of Vzz. These counts move charge from anions to cations, so they compare only between sites with like neighbours, and to about 0.03 electron. A positive imbalance makes Vzz more positive, but uneven p orbitals, which aren't counted, often outweigh it.", "The gradient at Au is less sure than the known error says. Those of linear gold(I) were 11 to 38% too small, and those of square-planar gold(III) up to 1.9 mm/s off, most of all where the measured one is near zero.", "At S, a coarser mesh of k-points may change the gradient by up to a quarter, or by 0.04 × 10²¹ V/m² where it is small."]}, "run_times": {"this_property": ["r²SCAN single point with electric field gradients (11 atoms, 1,176 k-points): 2.4 min on 16 vCPUs (Intel Xeon).", "r²SCAN single point with electric field gradients on a coarser k-mesh as a check (11 atoms, 540 k-points): 2.6 min on 4 vCPUs (Intel Xeon).", "r²SCAN single point (11 atoms, 540 k-points): 82 s on 16 vCPUs (Intel Xeon).", "Together these used 71 vCPU-minutes."]}}